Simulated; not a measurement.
{"formula": "CoNi", "space_group": "P4/nmm", "property": "optical response and colour of a metal", "method": {"name": "r²SCAN", "program": "dft", "known_error": "In our tests on 21 metals, its reflectance near 633 nm missed the measured one by 4 percentage points in the median, but by 19 to 28 in copper, TiN and AuAl₂, and in an earlier test by 38 in VN."}, "notes": ["The spectrum is that of independent particles, without local fields or spin–orbit coupling. The free electrons' damping isn't calculated, but taken as 0.1 eV. The transitions between bands are smeared by 0.1 eV, and their lifetimes, which would smooth peaks and dips, are left out.", "A reflectance is a flat surface's at normal incidence, and the colour is that of its mirror reflection in daylight. They and ε are means over polarisations. The film is free-standing and has that mean ε, and the sunlight is AM1.5G. The sphere is far smaller than the wavelength, and a value for a range is a mean over photon energy.", "These are the figures of the magnetic order that is given, and can change much with that order. The plasma energy and colour can be far off if the moments are false.", "The lowest plasmon is taken as the first energy at which ε₁ rises through zero with an ε₂ under 2, or under 5 if that zero is sharp. The strongest peak of energy loss can lie far higher. Over 8 eV ε₁ often grazes zero, so the plasmon can be many eV wide, and another zero could have counted. Its energy hasn't been tested against measurement.", "The remaining notes are on the crystal's structure and ground state.", "r²SCAN puts the magnetic metals Cr, Fe and Co too low in energy beside many of their compounds, so one that has been made can seem unstable, most of all where that element is among its competing phases.", "r²SCAN can give a metal moments that are too large, or that the real one lacks, and can choose the wrong order."], "values": {"unscreened_plasma_energy_of_free_electrons_eV": 7.19, "least_unscreened_plasma_energy_over_polarisations_eV": 6.9, "polarisation_of_plasmon_and_onset": "none, as they are those of the mean ε", "lowest_plasmon_eV": 11.66, "interband_onset_eV": null, "reflectance_percent": {"450 nm": 66, "550 nm": 64, "633 nm": 65, "650 nm": 66}, "permittivity_at_633_nm": {"ε1": -10, "ε2": 20}, "interband_ε2": {"0.5 eV": 69, "0.75 eV": 52, "1 eV": 40, "1.25 eV": 29, "1.5 eV": 25, "2 eV": 20, "3 eV": 14, "5 eV": 4.0}, "plasmonic_quality_−ε1/ε2_at_633_nm": 0.5, "colour_CIELAB": {"L*": 84, "a*": 1, "b*": -1, "C*": 1}, "sunlight_absorbed_by_an_opaque_piece_percent": 27, "daylight_through_a_10_nm_film_percent": 19, "width_of_hyperbolic_range_eV": 0.0, "absorption_of_a_small_sphere_in_water_um2_per_um3": {"400 to 700 nm": 13, "700 to 1350 nm": 3.3}, "mean_interband_ε2_from_800_to_2500_nm": 41}, "structure": {"origin_choice": 2, "cell": {"a": 2.47, "c": 6.959}, "sites": [["Co", "2c", 0.25, 0.25, 0.1241], ["Ni", "2c", 0.25, 0.25, 0.6264]], "relaxed_in": "r²SCAN", "starting_structure": "a calculated one from the Alexandria database"}, "ground_state": {"method": "r²SCAN", "program": "dft", "energy_above_hull_meV_per_atom": 27, "magnetic_order": "ferromagnetic"}, "notes_on_the_results": {"notes": ["The free electrons' plasma energy is 7.19 eV (7.3 across c and 6.9 along c). The mean ε₁ first rises through zero at 10.62 eV, but with an ε₂ of 2.1 that is too damped to count as a plasmon. With such a loss a zero counts only if its width is under a fifth of its energy, and this one's width is 5.30 eV. The lowest zero that is sharp, or has little loss, is the plasmon at 11.66 eV.", "Up to 8 eV, the mean ε₂ of the transitions between bands has a local peak of 6.2 at 6.8 eV. It is already over 1 at 0.3 eV, the lowest energy that is looked at, so no onset is given. A clear window, in which it stays under 1 just above the plasmon, is looked for only where the plasmon lies under 5 eV.", "At 633 nm, depending on the polarisation, it reflects 64% across c and 67% along c, a contrast of 2 points by the unrounded values.", "The absorption of a small sphere of it in water has no strong, clear peak between 0.5 and 5 eV, but rises to 129 μm² per μm³ by 5 eV. The sphere's plasmon needs ε₁ near −3.5 and a small ε₂.", "From 6.32 eV to 6.50 eV, ε₁ is negative for one polarisation and positive for another. But to count as hyperbolic it has to be larger in size than ε₂ in both, and no such range is 0.05 eV wide. Within that stretch it comes nearest at 6.40 eV, where ε is −0.18 + 4.5i across c and 0.09 + 4.9i along c.", "The remaining notes are on the crystal's structure and ground state.", "The crystal lies 27 meV per atom above another structure of this formula, one from our own calculations in space group Pmma."]}, "run_times": {"this_property": ["r²SCAN single point with independent-particle optics (4 atoms, 5,054 k-points, 2,527-point k-mesh for the optics, 75 bands, k·p interpolation between the k-points, spin-polarised): 3.1 min on 4 vCPUs (AMD EPYC)."]}}